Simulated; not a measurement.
{"formula": "Fe2CrGe", "space_group": "F-43m", "property": "plasma frequency and Fermi velocity", "method": {"name": "r²SCAN", "program": "The DFT code and BoltzTraP2 26.3.1", "known_error": "In our tests on 28 metals, its plasma frequencies missed the measured ones by 13% in the median and were mostly too high, most of all in the magnets Fe and FeSn, at 1.7 and 2.6 times the measured."}, "notes": ["BoltzTraP2 interpolated the bands from 145 irreducible k-points. The sums over the Fermi surface are at 300 K, without spin–orbit coupling. The plasma frequency is Drude's, unscreened. All electrons are taken to have one mean free path λ, which isn't calculated. Correlations that make electrons heavier are left out.", "These are the figures of the magnetic order that is given, and can change much with that order.", "The remaining notes are on the crystal's structure and ground state.", "r²SCAN puts the magnetic metals Cr, Fe and Co too low in energy beside many of their compounds, so one that has been made can seem unstable, most of all where that element is among its competing phases.", "r²SCAN can give a metal moments that are too large, or that the real one lacks, and can choose the wrong order."], "structure": {"cell": {"a": 5.85}, "sites": [["Fe", "4a", 0, 0, 0], ["Fe", "4c", 0.25, 0.25, 0.25], ["Cr", "4b", 0.5, 0.5, 0.5], ["Ge", "4d", 0.75, 0.75, 0.75]], "relaxed_in": "r²SCAN", "starting_structure": "a calculated one from the Open Quantum Materials Database"}, "values": {"plasma_frequency_eV": 2.39, "rms_fermi_velocity_1e5_m_per_s": 3.03, "resistivity_times_mean_free_path_1e-16_ohm_m2": 29.3, "spin_polarisation_of_current_percent": 98}, "ground_state": {"method": "r²SCAN", "program": "dft", "energy_above_hull_meV_per_atom": 69, "magnetic_order": "ferrimagnetic"}, "notes_on_the_results": {"notes": ["The mean plasma frequency is 2.38 eV for the majority spin and 0.23 eV for the minority spin, which add in squares. In these sums the two spins have 0.25 and 0.05 states per eV and atom, with root-mean-square velocities of 3.29 and 0.75 × 10⁵ m/s. With one relaxation time, the current's spin polarisation is 98%, in favour of the majority spin."]}, "run_times": {"this_property": ["r²SCAN single point with band energies, 3 runs (4 atoms, 16×16×16 k-mesh, spin-polarised): from 24 s (bands at 56 k-points) to 35 s (bands at 320 k-points) on 4 vCPUs (AMD EPYC), summing to 84 s.", "BoltzTraP2, band interpolation and Boltzmann transport, 2 runs (4 atoms, 9 bands): 10 s (56 irreducible k-points) and 11 s (145 irreducible k-points) on 4 vCPUs (AMD EPYC).", "Together these used 7.0 vCPU-minutes."]}}